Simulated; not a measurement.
{"formula": "LiBaAgAs2", "space_group": "I-4m2", "property": "relaxed structure and formation energy", "method": {"name": "r²SCAN", "program": "dft", "known_error": "On compounds other than oxides and halides in our tests, it missed measured formation enthalpies by 0.06 eV per atom and volumes by 1.6% on average. Its competing phases and elements may have used any of our builds. Put on one zero, their energies agreed within 0.13 meV per atom in nine of ten, but about one magnetic run in fifty ended in another state."}, "notes": ["A learned potential took the relaxation's first steps, and DFT finished it. No distortion of lower symmetry was looked for, except any that an order of spins or orbitals brings, so the crystal may be unstable against one.", "The hull is built from a list of measured and predicted phases of these elements, in the same method. Most of those were relaxed by a learned potential and then loosely by DFT, which in a few left the potential's cell as it was.", "In our tests the cohesive energies of 22 transition metals missed by 0.4 eV per atom on average, and a compound carries its elements' errors in proportion.", "The states at the Fermi level are averaged over about 0.1 eV.", "The formation energy is relative to bcc Li, bcc Ba, fcc Ag and black As (not its usual form).", "Our list of phases has no other structure of this formula, so none was compared."], "structure": {"cell": {"a": 4.577, "c": 10.862}, "sites": [["Li", "2a", 0, 0, 0], ["Ba", "2c", 0, 0.5, 0.25], ["Ag", "2b", 0, 0, 0.5], ["As", "4f", 0, 0.5, 0.6325]], "relaxed_in": "r²SCAN", "before_relaxation": {"source": "a calculated one from the Open Quantum Materials Database", "space_group": "I-4m2", "cell": {"a": 4.572, "c": 11.033}, "sites": [["Li", "2a", 0, 0, 0], ["Ba", "2c", 0, 0.5, 0.25], ["Ag", "2b", 0, 0, 0.5], ["As", "4f", 0, 0.5, 0.6318]]}}, "values": {"formation_energy_eV_per_atom": -0.827, "energy_above_hull_meV_per_atom": 0, "cohesive_energy_eV_per_atom": 3.27, "band_gap_eV": 0.0, "states_at_fermi_level_per_eV_per_atom": 0.11, "unenhanced_sommerfeld_coefficient_mJ_per_K2_per_mol_of_atoms": 0.26, "density_g_per_cm3": 5.87, "volume_Å3_per_atom": 22.75, "magnetic_order": "none", "dimensions_of_bonding": 3, "is_polar": false, "nearest_neighbours_Å": {"As–As": 2.55, "Ag–As": 2.7, "Li–As": 2.7, "Ba–As": 3.48}, "neighbours": {"Li": "4 As at 2.70 Å and 4 Ag at 3.24 Å [LiAs₄ tetrahedron, angles 106 to 116°]", "Ba": "8 As at 3.48 Å [2 more As at 4.15 Å]", "Ag": "4 As at 2.70 Å and 4 Li at 3.24 Å [AgAs₄ tetrahedron, angles 106 to 116°]", "As": "1 As at 2.55 Å, 2 Li at 2.70 Å, 2 Ag at 2.70 Å and 4 Ba at 3.48 Å"}, "shortest_distances_of_other_pairs_Å": {"Li–Ba": 3.55, "Ba–Ag": 3.55}, "lowest_mixture_of_other_formulas": [{"formula": "Li2BaAs2", "space_group": "I4/mmm", "share_of_atoms": 0.5, "formation_energy_eV_per_atom": -1.029, "structure_is_from": "OQMD"}, {"formula": "BaAs3", "space_group": "C2/m", "share_of_atoms": 0.2, "formation_energy_eV_per_atom": -0.78, "structure_is_from": "the Materials Project"}, {"formula": "BaAgAs", "space_group": "P6_3/mmc", "share_of_atoms": 0.15, "formation_energy_eV_per_atom": -0.946, "structure_is_from": "the Materials Project"}, {"formula": "Ag", "share_of_atoms": 0.15}], "energy_above_that_mixture_meV_per_atom": -15}, "notes_on_the_results": {"notes": ["Through its 4 As, Li shares edges with 4 Ba and 4 Ag, and corners with 4 Li (Li–As–Li 116°) and 8 Ba. Through its 8 As, Ba shares faces with 4 Ba, edges with 4 Li, 4 Ba and 4 Ag, and corners with 8 Li and 8 Ag. Through its 4 As, Ag shares edges with 4 Li and 4 Ba, and corners with 8 Ba and 4 Ag (Ag–As–Ag 116°).", "The relaxed crystal is itself among the listed phases, one from OQMD.", "No moments survive from a start with parallel spins.", "It has no gap, as the valence and conduction bands overlap, by at least 0.29 eV."]}, "run_times": {"relaxation_and_ground_state": ["The learned potential PET-MAD, first guess at the structure, which DFT may not use (5 atoms): 11 s on 4 vCPUs (Intel Xeon).", "r²SCAN single point, 4 runs (5 atoms): from 6 s (288 k-points, light settings) to 19 s (864 k-points) on 4 vCPUs (Intel Xeon), summing to 47 s.", "r²SCAN relaxation (5 atoms, 400 k-points, 5 steps): 18 s on 4 vCPUs (Intel Xeon).", "r²SCAN single point with band energies, 3 runs (5 atoms, 400 k-points): from 10 s (bands at 6 k-points) to 30 s (bands at 184 k-points) on 4 vCPUs (Intel Xeon), summing to 51 s.", "r²SCAN single point with band energies (5 atoms, 400 k-points, bands at 556 k-points): 15 s on 16 vCPUs (Intel Xeon).", "Together these used 12 vCPU-minutes."]}}